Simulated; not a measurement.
{"formula": "Sr2Au6GaSn", "space_group": "Pmmn", "property": "orbital make-up of the electronic states", "method": {"name": "r²SCAN, with Löwdin's projections of the states", "program": "our DFT code", "known_error": "In our tests on 61 crystals, our DFT code and VASP agreed within 0.05 eV on a centre and 1 point on a share nine times in ten, but another choice of orbitals often changes a share by 10 to 60% of itself, and typically moves a centre by 0.1 eV, or by 0.3 for an early metal's d and 0.7 for a metal's p."}, "notes": ["Our DFT code projects the states on free atoms' orbitals, made orthogonal by Löwdin's method, and our own script averages over energy, so counts and shares are approximate.", "A shell's centre is the mean energy of the middle 80% of its filled states, over all its element's atoms, and its marks are the means around their 10% and 90% points. Its count includes its share of the bonds, so a formally empty shell has one too.", "Energies are from the Fermi level, and states are counted down to −12 eV, or −17 for Ga 4s, Ga 4p, Sn 5s and Sn 5p. A shell may have gaps between its marks, so its centre is a mean and needn't be a level. Weight in a distant band can pull a mark far out, and the centre too.", "Densities of states are of both spins, and are converged to about 5%, except beside narrow peaks and in dips. Those at the Fermi level are averaged over about 0.1 eV, so beside a steep edge they take in its tail.", "The rest of the states lies in shells that aren't named, such as most elements' outer s, or in no orbital, as between the atoms. Most metals' empty p shells aren't projected on, so their neighbours' counts and shares take in part of that weight.", "The empty d shell of Sr is projected on for the shares, and not for the counts.", "The d shell of Sr is wide enough to take in part of the neighbours' states, so its weight at the Fermi level can be too high.", "These states are calculated without spin–orbit coupling, which would split Au 5d and Sn 5p."], "structure": {"origin_choice": 2, "cell": {"a": 5.794, "b": 8.966, "c": 9.21}, "sites": [["Sr", "4e", 0.25, 0.4998, 0.2299], ["Au", "4e", 0.25, 0.501, 0.6066], ["Au", "4f", 0.0067, 0.25, 0.9797], ["Au", "4f", 0.503, 0.25, 0.5095], ["Ga", "2a", 0.25, 0.25, 0.7499], ["Sn", "2b", 0.25, 0.75, 0.7758]], "relaxed_in": "r²SCAN", "starting_structure": "a calculated one from the Alexandria database"}, "values": {"filled_shells": {"Au 5d": {"electrons_per_atom": 9.7, "centre_eV": -4.74, "lower_mark_eV": -6.2, "upper_mark_eV": -3.4}, "Ga 4s": {"electrons_per_atom": 1.4, "centre_eV": -6.9, "lower_mark_eV": -9.2, "upper_mark_eV": -1.6}, "Ga 4p": {"electrons_per_atom": 2.7, "centre_eV": -3.31, "lower_mark_eV": -6.7, "upper_mark_eV": -0.4}, "Sn 5s": {"electrons_per_atom": 1.6, "centre_eV": -7.67, "lower_mark_eV": -9.6, "upper_mark_eV": -2.0}, "Sn 5p": {"electrons_per_atom": 3.3, "centre_eV": -3.01, "lower_mark_eV": -6.4, "upper_mark_eV": -0.4}}, "states_at_the_fermi_level_per_eV_per_atom": 0.34, "mean_states_per_eV_per_atom_in_ranges_from_the_fermi_level": {"−1.5 to 0 eV": 0.36, "−0.3 to 0 eV": 0.35, "0 to 0.3 eV": 0.34, "0 to 1.5 eV": 0.4}, "shares_at_the_fermi_level_percent": {"Sr 4d": 21, "Sn 5p": 17, "Au 5d": 14, "Ga 4p": 13, "Ga 4s": 2, "Sn 5s": 2, "the rest": 32}, "states_at_the_fermi_level_per_eV_per_atom_of_its_element": {"Sr 4d": 0.35, "Au 5d": 0.078, "Ga 4s": 0.08, "Ga 4p": 0.43, "Sn 5s": 0.061, "Sn 5p": 0.58}}, "ground_state": {"method": "r²SCAN", "program": "our DFT code", "energy_above_hull_meV_per_atom": 45, "magnetic_order": "none"}, "notes_on_the_results": {"notes": ["Within 1.5 eV of the Fermi level the density of states, per eV and atom and averaged over about 0.1 eV, is highest (0.46) at +0.95 eV. Within 1.5 eV of the Fermi level it is lowest (0.32) at −1.15 eV."]}, "run_times": {"this_property": ["Our DFT code, r²SCAN single point with density of states, 2 runs (20 atoms, 96 k-points, 672-point k-mesh for the density of states): 2.6 min each on 16 vCPUs (Intel Xeon).", "Of these, the runs added for the analysis of the shells (methods run: r²SCAN) used 42 vCPU-minutes.", "Of these, the runs added for the analysis of the Fermi level (methods run: r²SCAN) used 42 vCPU-minutes.", "A calculation may also rest on runs that weren't added for it."]}}